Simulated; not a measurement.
{"formula": "Ga2Se3", "space_group": "Cc", "property": "the band gap in LAK, TASK, mTASK or HLE17, semilocal stand-ins for a hybrid", "method": {"name": "a meta-GGA made for gaps, starting from the crystal as relaxed in r²SCAN", "program": "VASP 6.6.1", "settings": {"functional": "HLE17"}, "run_in": "HLE17", "in_general": "Each meta-GGA is self-consistent on the ground state's structure and magnetic order, without spin–orbit coupling. In our tests against measured gaps, mean errors for s–p semiconductors and wide-gap insulators were: TASK +0.1 and −0.5 eV, mTASK +0.4 and +0.5, LAK −0.2 and −2.4, HLE17 −0.3 and −1.7, and r²SCAN −0.6 and −2.5. All were low for oxides with empty d shells, and TASK averaged −0.7 in oxides and fluorides. VASP gives the levels, and our own scripts find the band edges. Any check in GPAW calls Libxc through a wrapper of our own for LAK and HLE17, and makes some of its PAW files afresh.", "caveats": ["HLE17's authors scaled its exchange and correlation empirically, partly to match semiconductors' measured band gaps, and this crystal may have been among those used."]}, "structure": {"cell": {"a": 6.727, "b": 11.829, "c": 6.696, "beta": 108.6}, "sites": [["Ga", "4a", 0, 0.085, 0], ["Ga", "4a", 0.032, 0.2514, 0.5036], ["Se", "4a", 0.1342, 0.4146, 0.3631], ["Se", "4a", 0.145, 0.2565, 0.8898], ["Se", "4a", 0.1617, 0.0782, 0.3849]], "relaxed_in": "r²SCAN", "starting_structure": "a measured one from the Crystallography Open Database"}, "values": {"band_gap_in_HLE17_in_eV": 1.55, "excess_of_the_least_direct_gap_over_the_band_gap_in_HLE17_in_eV": 0}, "notes_on_the_results": {"notes": ["Band gap in HLE17, by VASP, on the structure that r²SCAN gave: 1.55 eV, direct, at Γ.", "Band gap in r²SCAN itself, by our DFT code in the ground state: 1.62 eV, direct, at Γ."]}, "run_times": {"this_calculation": ["VASP, HLE17 ground state and band-edge search (10 atoms, 36 k-points): 3.6 min on 16 vCPUs (Intel Xeon)."]}}